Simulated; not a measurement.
{"formula": "Ca5NbN4F2", "space_group": "Amm2", "property": "electric field gradients and quadrupole couplings", "method": {"name": "r²SCAN", "program": "dft", "known_error": "In our tests on 74 crystals, none a known magnet or with a U, 83 quadrupole couplings lay typically 10% from the measured ones, but small ones can be far off, and in four salts with nearly degenerate d orbitals Fe's Mössbauer splittings were mostly 1.6 to 3 times too large."}, "notes": ["The gradients are for atoms at rest. Vzz is the tensor's principal value of largest size. A coupling is the size of eQVzz/h, for the isotope's tabulated quadrupole moment Q (Stone, IAEA, INDC(NDS)-0833, 2021). A site's number counts its element's sites in the structure's order.", "The gradients are those of the magnetic state, whose order, uneven filling of the orbitals or slight distortion can give a site a gradient or an asymmetry that the structure's symmetry forbids. Where it makes a site's atoms differ, the largest is given. An NQR line leaves out the hyperfine field of that order, which would split it.", "The remaining notes are on the crystal's structure and ground state.", "r²SCAN can choose the wrong magnetic order, or give one to a crystal that really has none."], "caution": "Some of these results are doubtful; see the notes after them.", "structure": {"cell": {"a": 6.941, "b": 9.635, "c": 5.79}, "sites": [["Ca", "2a", 0, 0, 0], ["Ca", "8f", 0.2705, 0.1763, 0.4987], ["Nb", "2b", 0.5, 0, 0.0091], ["N", "4c", 0.2756, 0, 0.2111], ["N", "4e", 0.5, 0.1673, 0.8123], ["F", "4d", 0, 0.2225, 0.8185]], "relaxed_in": "r²SCAN", "starting_structure": "a calculated one from the Alexandria database"}, "values": {"sites": {"Ca1": {"Vzz_1e21_V_per_m2": 4.14, "asymmetry": 0.97, "isotope": "43Ca", "quadrupole_coupling_size_MHz": 4.08, "highest_NQR_line_MHz": 0.787}, "Ca2": {"Vzz_1e21_V_per_m2": -3.61, "asymmetry": 0.5, "isotope": "43Ca", "quadrupole_coupling_size_MHz": 3.56, "highest_NQR_line_MHz": 0.743}, "Nb": {"Vzz_1e21_V_per_m2": 0.72, "asymmetry": 0.23, "Vzz_axis": "along a", "isotope": "93Nb", "quadrupole_coupling_size_MHz": 5.6, "highest_NQR_line_MHz": 0.929}, "N1": {"Vzz_1e21_V_per_m2": 1.74, "asymmetry": 0.89, "isotope": "14N", "quadrupole_coupling_size_MHz": 0.86, "highest_NQR_line_MHz": 0.836}, "N2": {"Vzz_1e21_V_per_m2": -1.43, "asymmetry": 0.85, "isotope": "14N", "quadrupole_coupling_size_MHz": 0.707, "highest_NQR_line_MHz": 0.68}, "F": {"Vzz_1e21_V_per_m2": 1.56, "asymmetry": 0.95}}}, "ground_state": {"method": "r²SCAN", "program": "dft", "energy_above_hull_meV_per_atom": 85, "magnetic_order": "ferromagnetic", "kind_of_order_is_decided_in_this_method": false}, "notes_on_the_results": {"notes": ["By Löwdin's projections, Nb's d orbitals hold 3.58 electrons, and dxy + dx²−y² − (dxz + dyz)/2 − dz² is −0.01, with z along the axis of Vzz. These counts move charge from anions to cations, so they compare only between sites with like neighbours, and to about 0.03 electron. A positive imbalance makes Vzz more positive, but uneven p orbitals, which aren't counted, often outweigh it.", "Where the asymmetry is near 1, Vzz's sign and axis say little.", "The remaining notes are on the crystal's structure and ground state.", "The magnetic order is undecided, since a rougher run with opposed spins, which are slight within the atomic spheres, ended near or below parallel spins and wasn't followed up.", "In r²SCAN, a gap as narrow as this crystal's is often half the real one, or less."]}, "run_times": {"this_property": ["r²SCAN single point with electric field gradients (12 atoms, 192 k-points, spin-polarised): 78 s on 4 vCPUs (AMD EPYC).", "r²SCAN single point (12 atoms, 192 k-points, spin-polarised): 85 s on 4 vCPUs (AMD EPYC).", "Together these used 11 vCPU-minutes."]}}